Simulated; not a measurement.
{"formula": "Sr5V3O13", "space_group": "P6_3/m", "property": "electric field gradients and quadrupole couplings", "method": {"name": "r²SCAN", "program": "dft", "known_error": "In our tests on 74 crystals, none a known magnet or with a U, 83 quadrupole couplings lay typically 10% from the measured ones, but small ones can be far off, and in four salts with nearly degenerate d orbitals Fe's Mössbauer splittings were mostly 1.6 to 3 times too large."}, "notes": ["The gradients are for atoms at rest. Vzz is the tensor's principal value of largest size. A coupling is the size of eQVzz/h, for the isotope's tabulated quadrupole moment Q (Stone, IAEA, INDC(NDS)-0833, 2021). A site's number counts its element's sites in the structure's order.", "The gradients are those of the magnetic state, whose order, uneven filling of the orbitals or slight distortion can give a site a gradient or an asymmetry that the structure's symmetry forbids. Where it makes a site's atoms differ, the largest is given. An NQR line leaves out the hyperfine field of that order, which would split it.", "The remaining notes are on the crystal's structure and ground state.", "Where the moments lie on non-metals, the gap in r²SCAN can be far narrower than a hybrid functional's.", "r²SCAN can choose the wrong magnetic order, or give one to a crystal that really has none."], "values": {"sites": {"Sr1": {"Vzz_1e21_V_per_m2": -6.36, "asymmetry": 0.0, "isotope": "87Sr", "quadrupole_coupling_size_MHz": 46.9, "highest_NQR_line_MHz": 7.82}, "Sr2": {"Vzz_1e21_V_per_m2": 3.27, "asymmetry": 0.8, "isotope": "87Sr", "quadrupole_coupling_size_MHz": 24.1, "highest_NQR_line_MHz": 3.8}, "V": {"Vzz_1e21_V_per_m2": -2.25, "asymmetry": 0.1, "Vzz_axis": "at right angles to c (towards a neighbouring O)", "isotope": "51V", "quadrupole_coupling_size_MHz": 2.83, "highest_NQR_line_MHz": 0.606}, "O1": {"Vzz_1e21_V_per_m2": 27.9, "asymmetry": 0.0, "isotope": "17O", "quadrupole_coupling_size_MHz": 17.2, "highest_NQR_line_MHz": 5.17}, "O2": {"Vzz_1e21_V_per_m2": -1.3, "asymmetry": 0.8, "isotope": "17O", "quadrupole_coupling_size_MHz": 0.805, "highest_NQR_line_MHz": 0.22}, "O3": {"Vzz_1e21_V_per_m2": 1.57, "asymmetry": 0.31, "isotope": "17O", "quadrupole_coupling_size_MHz": 0.974, "highest_NQR_line_MHz": 0.287}, "O4": {"Vzz_1e21_V_per_m2": -1.46, "asymmetry": 0.34, "isotope": "17O", "quadrupole_coupling_size_MHz": 0.904, "highest_NQR_line_MHz": 0.265}}}, "structure": {"cell": {"a": 10.072, "c": 7.426}, "sites": [["Sr", "4f", "1/3", "2/3", 0.0014], ["Sr", "6h", 0.0097, 0.2561, 0.25], ["V", "6h", 0.3996, 0.3665, 0.25], ["O", "2a", 0, 0, 0.25], ["O", "6h", 0.1625, 0.6787, 0.25], ["O", "6h", 0.5327, 0.1292, 0.25], ["O", "12i", 0.094, 0.3433, 0.5669]], "relaxed_in": "r²SCAN", "starting_structure": "a calculated one from the Alexandria database"}, "ground_state": {"method": "r²SCAN", "program": "dft", "energy_above_hull_meV_per_atom": 20, "magnetic_order": "antiferromagnetic"}, "notes_on_the_results": {"notes": ["Among the atoms of V, Vzz lies along 3 different directions.", "By Löwdin's projections, V's d orbitals hold 3.31 electrons, and dxy + dx²−y² − (dxz + dyz)/2 − dz² is −0.01, with z along the axis of Vzz. These counts move charge from anions to cations, so they compare only between sites with like neighbours, and to about 0.03 electron. A positive imbalance makes Vzz more positive, but uneven p orbitals, which aren't counted, often outweigh it."]}, "run_times": {"this_property": ["r²SCAN single point with electric field gradients (42 atoms, 80 k-points, spin-polarised): 57 s on 16 vCPUs (AMD EPYC).", "r²SCAN single point (42 atoms, 80 k-points, spin-polarised): 67 s on 16 vCPUs (AMD EPYC).", "Together these used 33 vCPU-minutes."]}}